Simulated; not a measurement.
{"formula": "CuC3NH4I", "space_group": "P-1", "property": "point defect", "of": {"defect": "H vacancy", "site": ["H", "2i", 0.2705, 0.4176, 0.032]}, "method": {"name": "r²SCAN+rVV10 supercell at one k-point, searched from several starting structures in PBEsol, corrected for its size, and set against HSE06's band edges", "program": "VASP 6.6.1, with our DFT code for the band edges and the permittivity, and pydefect 0.10.1 for the correction"}, "notes": ["The remaining notes are on the crystal's structure and ground state.", "Another structure of this formula may hold other molecules, as an isomer does, and then isn't a form of the same compound.", "r²SCAN binds monovalent Cu in halides too weakly against divalent Cu and the metal, by 0.3 to 0.5 eV for each Cu atom in our tests against measurement. So it makes the real CuCl, CuBr and CuI unstable, and halides with less Cu too stable.", "r²SCAN+rVV10 puts Cu's and Ag's filled d levels too high, so such a compound's gap is typically 0.6 to 1.1 eV too narrow, and can close."], "caution": "Some of these results are doubtful; see the notes after them.", "values": {"host_band_gap_eV": 2.03, "stable_charges": [0, -1], "further_charges_may_be_stable": true, "transition_levels": [{"charges": "0/-1", "above_valence_band_eV": null, "below_conduction_band_eV": null}], "formation_energy_with_fermi_level_at_valence_band_top_eV": {"0": null, "-1": 2.85}, "formation_energy_with_fermi_level_in_mid_gap_eV": null, "growth_for_these_energies": {"chemical_potentials_from_elements_at_0_K_eV": {"H": -0.32}, "in_equilibrium_with": ["the phases into which the crystal would decompose, in its place", "elemental C", "N₂ gas at 1000 K and 1 bar", "solid NH₄I from the Materials Project", "solid CH₄ from the Materials Project"]}, "unpaired_electrons": {"0": 1, "-1": 0}}, "structure": {"cell": {"a": 4.204, "b": 7.983, "c": 8.173, "alpha": 111.43, "beta": 102.87, "gamma": 93.07}, "sites": [["N", "2i", 0.1155, 0.1502, 0.1651], ["H", "2i", 0.1502, -0.0078, 0.7299], ["H", "2i", 0.2705, 0.4176, 0.032], ["H", "2i", 0.3819, 0.6455, 0.8532], ["H", "2i", 0.5077, 0.2731, 0.9037], ["Cu", "2i", 0.2769, 0.3587, 0.404], ["C", "2i", 0.0817, 0.9958, 0.8513], ["C", "2i", 0.1998, 0.1461, 0.0137], ["C", "2i", 0.4131, 0.3055, 0.0239], ["I", "2i", 0.1716, 0.6832, 0.407]], "relaxed_in": "r²SCAN+rVV10", "starting_structure": "a measured one from the Crystallography Open Database"}, "ground_state": {"method": "r²SCAN+rVV10", "program": "our DFT code", "energy_above_hull_meV_per_atom": 189, "magnetic_order": "none"}, "notes_on_the_results": {"notes": ["Charges from +3 to −1 were calculated, in a supercell of 100 atoms whose images lie 10.3 Å apart. There, at one mean-value k-point, away from Γ, VASP relaxed nine defect structures with PBEsol, and then, with r²SCAN+rVV10, the best at each charge that the defect held. A relaxation stops, often at its first step in the second functional, once it is predicted to gain under 4 meV more in the first or 8 meV in the second, and that gain is counted. One that runs out of steps may have up to 50 meV left. The size correction (after Kumagai and Oba) uses a static permittivity of 4.2 to 5.9 by axis. Of three sites it is on the one that is lowest at a charge of +1, by 0.46 and 0.79 eV in PBEsol. Its other charges were started only there, and on another site its levels may differ. Of the four sites that H has, only three were calculated.", "Aligned by the mean electrostatic potential, HSE06's valence-band top lies 0.64 eV below r²SCAN+rVV10's, and its conduction-band bottom 0.26 eV above r²SCAN+rVV10's, whose gap is 1.12 eV with the supercell's settings. These values leave out spin–orbit coupling, which narrows the ground state's gap by 0.06 eV. Unless it is said below, a deep level stays put while those edges move, so its depth changes by that edge's shift.", "It isn't clear whether one of its orbitals shifts with a band edge from r²SCAN to HSE06, which leaves its acceptor level (between 0.94 and 1.58 eV above the valence-band top) and its formation energy unsettled.", "At a charge of 0, with one unpaired electron and 44% of the atoms' spin on two C, its nearest C (at first 1.09 Å away) moves about 0.05 Å outwards. At a charge of −1, its nearest C (at first 1.09 Å away) moves about 0.15 Å outwards.", "By these energies the crystal can't form from H₂, I₂ and N₂ at 1000 K and 1 bar (−0.71 eV for H, −1.06 eV for I and −1.03 eV for N), so, of the growths that its competing phases allow, the one that needs the least of those gases is taken, whether or not it is the best. These energies put the crystal 189 meV per atom above its competing phases of other formulas, so it is taken as level with them, which narrows the chemical potentials' range or fixes them.", "At a charge of −1 the defect can capture a hole from the valence-band top, which frees 1.58 eV. Its luminescence isn't settled, since its level (0/−1) turns on whether one of its orbitals moves with a band edge, which is in doubt, so these numbers are only for information. The atoms then move, by 1.8 amu^½ Å in mass-weighted distance, and give 0.17 eV to phonons, so the emission peaks at 1.41 eV. Of that relaxation, 0.06 eV is the correction for the cell's size, mostly for the ions' polarisation beyond it. The motion and its forces are only those within the cell. By the forces that set off that motion, the phonons' mean energy is 125 meV, and so the Huang–Rhys factor is 1.4. That makes the band 0.35 eV wide at half its height in the cold, and 0.35 eV at 300 K. The two states' parabolas cross 2.8 eV up, which is the classical barrier to capture without light. Any error in HSE06's gap passes into these energies.", "These numbers aren't settled, and are only for information. With the Fermi level at the valence-band top, the formation energy came out at 1.26 eV at a charge of 0. Counted from the valence-band top, the runs put the level (0/−1) at 1.58 eV. In mid-gap the formation energy came out at 1.26 eV.", "With the Fermi level at the valence-band top, the formation energy is 2.64 eV at a charge of +1. By these runs that charge is never stable, and in a larger cell the defect may not keep it.", "No growth is in equilibrium with so unstable a crystal. Its own atoms' chemical potentials are on average 0.19 eV higher than those that are used, and one element's may be many times that, which would shift the formation energies, but not the levels.", "The remaining notes are on the crystal's structure and ground state.", "Its volume ends 6% smaller than in the measured structure from which it began. The calculation leaves out thermal and zero-point expansion.", "Another structure of this formula, a measured one (COD 7217320) in space group Pcca, lies 5 meV per atom below the crystal."], "on_the_method": {"known_error": "This sort of defect wasn't checked systematically, but donors' levels deeper than 0.1 eV were 0.4 eV from measured ones on average, and anion vacancies' 0.6 eV; formation energies were 0.5 eV off for Schottky and Frenkel pairs, nearly all in halides, and a like calculation of neutral oxygen vacancies was 0.8 eV off."}}, "run_times": {"this_property": ["Our DFT code, r²SCAN single point (20 atoms, 48 k-points): 27 s on 4 vCPUs (Intel Xeon).", "Our DFT code, r²SCAN single point (20 atoms, 168 k-points): 22 s on 16 vCPUs (Intel Xeon).", "Our DFT code, r²SCAN single point with band energies, 4 runs (20 atoms): from 8 s (48 k-points, bands at 30 k-points) to 12 s (48 k-points, bands at 170 k-points) on 16 vCPUs (Intel Xeon), summing to 41 s.", "Our DFT code, HSE06 single point with band energies (20 atoms, 72 k-points, bands at 6 k-points): 5.3 min on 16 vCPUs (Intel Xeon).", "Our DFT code, r²SCAN DFPT Γ-point phonons, permittivity and Born charges with their ground state (20 atoms, 112 k-points, further k-points of its own for the field's response): 2.0 min on 16 vCPUs (Intel Xeon).", "pydefect, finite-size charge corrections, 10 runs: 2 to 3 s each on 4 vCPUs, summing to 22 s.", "Its runs, timed or not, include those on the perfect crystal, and any on an element, but not those behind its hull of competing phases."]}}